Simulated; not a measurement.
{"series": "The step along [3-31] on MoSi₂(110)", "what_changes": "the terraces' width", "about": "These values are gathered from the members' own records, and the series may have further members that aren't given here. A pair of members is compared in the methods that have both. The methods disagree on it if two put it in opposite orders, each by more than any stated margin, and it's otherwise too close to tell if one is within that margin. Signs are counted likewise. A percentage is null where the mean size is within the margin. Agreement between methods doesn't show that they're right.", "quantities": [{"quantity": "the step's energy, in meV/Å", "methods_and_checks": ["Single points in VASP on PBEsol's structures, each stretched to the method's own bulk lattice, at 0 K and with no reconstruction. The slabs are about 18 Å thick, with 0.3 eV of smearing. The method missed our check against 13 measured step energies: r²SCAN+rVV10 was within 20% on Cu, Ag, Pt and Pb, but far off on TiN(111) and Nb(110). Its dipoles were 28% and 76% under two measured ones."], "members": [{"member": "3.4 Å, on (2 1 -3)", "r²SCAN+rVV10": 172.7, "PBEsol": 172.5, "RPBE": 137.2, "LDA": 176.9}, {"member": "5.6 Å, on (3 2 -3)", "r²SCAN+rVV10": 153.6, "PBEsol": 156.0, "RPBE": 119.8, "LDA": 159.5}, {"member": "7.9 Å, on (4 3 -3)", "r²SCAN+rVV10": 138.8, "PBEsol": 143.3, "RPBE": 106.9, "LDA": 147.2}, {"member": "10.2 Å, on (5 4 -3)", "r²SCAN+rVV10": 142.4, "PBEsol": 146.9, "RPBE": 109.9, "LDA": 151.2}], "agreement": {"margin": 3.0, "all methods": {"on_each_member's_sign": {"agree": 4, "disagree": 0}, "on_each_pair's_order": {"agree": 5, "disagree": 0, "too_close_to_tell": 1}}, "PBEsol against r²SCAN+rVV10": {"on_each_member's_sign": {"agree": 4, "disagree": 0}, "on_each_pair's_order": {"agree": 6, "disagree": 0}, "mean_difference": 2.8, "mean_absolute_difference_as_percent_of_the_mean_size": 1.9, "mean_absolute_difference_in_changes_between_members_as_percent_of_their_mean_size": 14.3}, "RPBE against r²SCAN+rVV10": {"on_each_member's_sign": {"agree": 4, "disagree": 0}, "on_each_pair's_order": {"agree": 5, "disagree": 0, "too_close_to_tell": 1}, "mean_difference": -33.4, "mean_absolute_difference_as_percent_of_the_mean_size": 22.0, "mean_absolute_difference_in_changes_between_members_as_percent_of_their_mean_size": 10.7}, "LDA against r²SCAN+rVV10": {"on_each_member's_sign": {"agree": 4, "disagree": 0}, "on_each_pair's_order": {"agree": 6, "disagree": 0}, "mean_difference": 6.82, "mean_absolute_difference_as_percent_of_the_mean_size": 4.5, "mean_absolute_difference_in_changes_between_members_as_percent_of_their_mean_size": 14.4}}}, {"quantity": "the step's dipole, in debye for each period", "methods_and_checks": ["Single points in VASP on PBEsol's structures, each stretched to the method's own bulk lattice, at 0 K and with no reconstruction. The slabs are about 18 Å thick, with 0.3 eV of smearing. The method missed our check against 13 measured step energies: r²SCAN+rVV10 was within 20% on Cu, Ag, Pt and Pb, but far off on TiN(111) and Nb(110). Its dipoles were 28% and 76% under two measured ones."], "members": [{"member": "3.4 Å, on (2 1 -3)", "r²SCAN+rVV10": -0.055, "PBEsol": 0.008, "RPBE": -0.017, "LDA": 0.009}, {"member": "5.6 Å, on (3 2 -3)", "r²SCAN+rVV10": -0.121, "PBEsol": -0.047, "RPBE": -0.082, "LDA": -0.048}, {"member": "7.9 Å, on (4 3 -3)", "r²SCAN+rVV10": -0.018, "PBEsol": 0.064, "RPBE": 0.019, "LDA": 0.062}, {"member": "10.2 Å, on (5 4 -3)", "r²SCAN+rVV10": 0.005, "PBEsol": 0.082, "RPBE": 0.037, "LDA": 0.078}], "agreement": {"margin": 0.02, "all methods": {"on_each_member's_sign": {"agree": 1, "disagree": 0, "too_close_to_tell": 3}, "on_each_pair's_order": {"agree": 5, "disagree": 0, "too_close_to_tell": 1}}, "PBEsol against r²SCAN+rVV10": {"on_each_member's_sign": {"agree": 1, "disagree": 0, "too_close_to_tell": 3}, "on_each_pair's_order": {"agree": 5, "disagree": 0, "too_close_to_tell": 1}, "mean_difference": 0.074, "mean_absolute_difference_as_percent_of_the_mean_size": 148.7, "mean_absolute_difference_in_changes_between_members_as_percent_of_their_mean_size": 14.5}, "RPBE against r²SCAN+rVV10": {"on_each_member's_sign": {"agree": 1, "disagree": 0, "too_close_to_tell": 3}, "on_each_pair's_order": {"agree": 5, "disagree": 0, "too_close_to_tell": 1}, "mean_difference": 0.0365, "mean_absolute_difference_as_percent_of_the_mean_size": 73.4, "mean_absolute_difference_in_changes_between_members_as_percent_of_their_mean_size": 5.3}, "LDA against r²SCAN+rVV10": {"on_each_member's_sign": {"agree": 1, "disagree": 0, "too_close_to_tell": 3}, "on_each_pair's_order": {"agree": 5, "disagree": 0, "too_close_to_tell": 1}, "mean_difference": 0.0725, "mean_absolute_difference_as_percent_of_the_mean_size": 145.7, "mean_absolute_difference_in_changes_between_members_as_percent_of_their_mean_size": 11.6}}}]}